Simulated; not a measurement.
{"formula": "Na2Au2Si", "space_group": "C2/c", "property": "electric field gradients and quadrupole couplings", "method": {"name": "r²SCAN", "program": "dft", "known_error": "These runs use's own PAW data, which differ from the ground state's."}, "notes": ["The gradients are for atoms at rest. Vzz is the tensor's principal value of largest size. A coupling is the size of eQVzz/h, for the isotope's tabulated quadrupole moment Q (Stone, IAEA, INDC(NDS)-0833, 2021).", "Spin–orbit coupling is left out, which can move the gradients at and beside Au. In our tests it moved some heavy elements' by next to nothing, and Bi's in Bi₂Se₃ by over half."], "caution": "Some of these results are doubtful; see the notes after them.", "values": {"sites": {"Na": {"Vzz_1e21_V_per_m2": 1.07, "asymmetry": 0.94, "isotope": "23Na", "quadrupole_coupling_size_MHz": 2.69, "highest_NQR_line_MHz": 1.53}, "Au": {"Vzz_1e21_V_per_m2": 35.0, "asymmetry": 0.29, "Vzz_axis": "at 88° to its shortest bond (to Si)", "isotope": "197Au", "quadrupole_coupling_size_MHz": 463, "highest_NQR_line_MHz": 235}, "Si": {"Vzz_1e21_V_per_m2": -0.93, "asymmetry": 0.87}}}, "structure": {"cell": {"a": 9.591, "b": 5.778, "c": 7.821, "beta": 99.59}, "sites": [["Na", "8f", 0.1534, 0.116, 0.1603], ["Au", "8f", 0.1243, 0.3622, 0.4992], ["Si", "4e", 0, 0.5914, 0.25]], "relaxed_in": "r²SCAN", "starting_structure": "a calculated one from the Alexandria database"}, "ground_state": {"method": "r²SCAN", "program": "dft", "energy_above_hull_meV_per_atom": 49, "magnetic_order": "none"}, "notes_on_the_results": {"notes": ["By Löwdin's projections in the DFT code, Au's d orbitals hold 9.69 electrons, and dxy + dx²−y² − (dxz + dyz)/2 − dz² is −0.12, with z along the axis of Vzz. These counts move charge from anions to cations, so they compare only between sites with like neighbours, and to about 0.03 electron. A positive imbalance makes Vzz more positive, but uneven p orbitals, which aren't counted, often outweigh it.", "The gradient at Au is less sure than the known error says. Those of linear gold(I) were 11 to 38% too small, and those of square-planar gold(III) up to 1.9 mm/s off, most of all where the measured one is near zero.", "At Na and Si, a coarser mesh of k-points may change the gradient by up to a quarter, or by 0.04 × 10²¹ V/m² where it is small.", "Where the asymmetry is near 1, Vzz's sign and axis say little.", "The remaining notes are on the crystal's structure and ground state.", "The crystal lies 49 meV per atom above another structure of this formula, one from our own calculations in space group Fdd2."]}, "run_times": {"this_property": ["r²SCAN single point with electric field gradients (10 atoms, 2,025 k-points): 43 s on 16 vCPUs (Intel Xeon).", "r²SCAN single point with electric field gradients on a coarser k-mesh as a check (10 atoms, 972 k-points): 2.5 min on 4 vCPUs (Intel Xeon).", "r²SCAN single point (10 atoms, 480 k-points): 8 s on 16 vCPUs (AMD EPYC).", "Together these used 24 vCPU-minutes."]}}